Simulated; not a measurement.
{"fragment": "CO2", "formula": "CO2", "face": "Ru(10-11)", "about": "Part of a network of reactions for the thermal atomic layer deposition of Ru on itself. The slab was cut from the crystal at rev-vdW-DF2's lattice (a = 2.711, c = 4.276 Å), and is 6.5 Å thick, with its lowest 50% of atoms held. In rev-vdW-DF2 its surface energy is 10% above that of the lowest face that was tried, (0001). In rev-vdW-DF2's tests of this slab with Cl, CO and an adatom, a finer k-mesh than the energies' moved an energy of adsorption by up to 0.02 eV (1.0%), a wider cell (where the site was the same) by 0.008 eV (0.4%), and more held layers by 0.09 eV (4.8%), where the percentages are of those energies' mean size.", "method": "Plane-wave PAW DFT. rev-vdW-DF2 made the structures and vibrations, from starts that learned potentials proposed, and r²SCAN+rVV10, optB88-vdW and RPBE are single points on those structures. optB88-vdW is close kin to rev-vdW-DF2, so their agreement shows little, and RPBE has no dispersion, so it binds large fragments too weakly. A star marks what is adsorbed. Each fragment is alone in its cell on a clean face, where a film that grows is crowded and rough. Energies are electronic, with no zero-point energy unless they say so. The slab is Ru56, with its lowest 28 atoms held, in a cell of 0.93 nm² by 22.5 Å, with a dipole correction. Its k-mesh is 2×2 shifted for structures and 3×3 for energies, which are extrapolated from a Gaussian smearing of 0.2 eV. Each energy had a search for lower electronic states. rev-vdW-DF2's also tested for a magnet, and the other methods have spin only where it found one. Free molecules and solids were relaxed in rev-vdW-DF2 too, in cells and meshes of their own, and each method has one cutoff for them and the slab. Atoms count as bonded within 1.22 times the sum of their covalent radii plus 0.1 Å, and hollows of different stacking aren't told apart. Wavenumbers are with the slab held still, so by the reduced mass the stretch of a bond to one of its atoms is too low, by up to about half where that atom is much the lighter.", "search": "The learned potential PET-MAD relaxed 112 starts, which were made by docking it at random sites. It then tried 64 changes to the lowest. Another learned potential relaxed 144 more starts. DFT relaxed 5 of the proposed structures.", "known_errors": ["Against 9 binding energies of H, O and small molecules on Ru, Rh and Ir, derived from measurements, the mean absolute error was 0.33 eV (29% of the mean size) in rev-vdW-DF2, 0.49 (43%) in r²SCAN+rVV10, 0.33 (29%) in optB88-vdW and 0.29 (25%) in RPBE. In rev-vdW-DF2, all of them were too strong. RPBE's error is mostly that of NH₃ and two alkanes, which it binds too weakly or not at all. In rev-vdW-DF2, 7 differences between them of over 0.2 eV (0.61 on average) were 25% off, and 100% had the right sign. So rev-vdW-DF2 missed our pass mark (0.2 eV and 25%, with differences under 50% off and 85% right in sign). Trends between faces are barely tested. No measured case had a halogen, a precursor or a large ligand, or was on Mo or a compound.", "A random 75 early fragments were searched again, about three times as hard and from another seed. In rev-vdW-DF2 that found a state over 0.1 eV lower (3% of a mean formation energy) in 6 of them, by at most 0.8 eV. The larger ones among them had had about 50 to 65 starts on PET-MAD, where later ones have 112."], "adsorption_energy_eV": {"reaction": "CO2(g) → CO2*", "rev-vdW-DF2": -0.86, "r²SCAN+rVV10": -1.14, "optB88-vdW": -0.79, "RPBE": 0.15, "range": "1.29 eV, 176% of their mean size (0.35 eV without RPBE)", "signs": "differ, but only by RPBE's"}, "formation_energy_eV": {"reaction": "2 H2O(g) + CH4(g) → CO2* + 4 H2(g)", "rev-vdW-DF2": 1.13, "r²SCAN+rVV10": 1.19, "optB88-vdW": 1.08, "RPBE": 2.17, "range": "1.09 eV, 78% of their mean size (0.11 eV without RPBE)", "signs": "agree"}, "desorption": {"about": "Whole, by detailed balance with an ideal gas, assuming that every collision sticks with no barrier, on 15 sites a nm². It may react sooner. The adsorbate's atoms vibrate harmonically on a rigid slab, with imaginary modes and those under 50 cm⁻¹ raised to that, which understates the entropy of what is loosely bound.", "°C": [200, 300, 400], "rev-vdW-DF2_zero_point_change_on_adsorbing_eV": -0.02, "free_energy_of_adsorption_at_10_Pa_eV": {"rev-vdW-DF2": [0.31, 0.56, 0.81], "r²SCAN+rVV10": [0.03, 0.28, 0.53], "optB88-vdW": [0.38, 0.63, 0.87]}, "log10_rate_constant_per_s": {"rev-vdW-DF2": [7.4, 9.0, 10.1], "r²SCAN+rVV10": [4.4, 6.5, 8.0], "optB88-vdW": [8.1, 9.6, 10.5], "range": [3.7, 3.1, 2.5]}, "unbound_at_this_structure_or_too_weakly_bound_for_a_rate_in": ["RPBE"]}, "in_rev-vdW-DF2": {"bonded": "O to 1 Ru; C to 2 Ru; O to 2 Ru", "bonds_to_the_slab_Å": {"O1–Ru(s)": [2.19], "C2–Ru(s)": [2.02, 2.22], "O3–Ru(s)": [2.13, 2.17]}, "own_bonds_Å": {"O1–C2": 1.29, "C2–O3": 1.36}, "bader_charge_e": -1.0, "bader_charges_e": {"O1": -1.03, "C2": 1.02, "O3": -1.0}, "work_function_eV": {"clean": 5.2, "with_it": 5.45}, "d_band_centre_of_the_bonded_atoms_when_clean_eV": -1.38, "largest_move_of_a_slab_atom_Å": 0.11, "wavenumbers_cm-1": "159 214 262 291 353 446 663 958 1254", "poses_and_their_eV_above_it_on_the_structures_mesh": [["O to 1 Ru; C to 2 Ru; O to 2 Ru", 0.0], ["O to 2 Ru; C to 2 Ru; O to 1 Ru", 0.03], ["O to 1 Ru; C to 2 Ru; O to 2 Ru", 0.12]], "structure_Å": "O1 0.00 0.00 1.80; C2 -0.83 0.80 1.22; O3 -2.16 0.72 1.50; Ru(s) -0.19 -0.74 -0.25; Ru(s) -0.25 2.05 -0.26; Ru(s) -2.90 -0.73 0.07; Ru(s) -2.91 2.10 0.07"}, "run_times": ["a search for a fragment's poses with the learned potential PET-MAD (59 atoms): 301 s on 16 vCPUs (Intel Xeon).", "relaxations with a learned potential, and not DFT (59 atoms): 15 s on one shared H100.", "rev-vdW-DF2 relaxation of a slab, 6 runs (56 to 59 atoms): 27 to 374 s each on 16 vCPUs (AMD EPYC, Intel Xeon).", "rev-vdW-DF2 single point on a slab, with a search for lower electronic states, 3 runs (56 to 59 atoms): 19 to 1,072 s each on 16 vCPUs (AMD EPYC, Intel Xeon).", "r²SCAN+rVV10 single point on a slab, with a search for lower electronic states, 2 runs (56 to 59 atoms): 100 to 134 s each on 16 vCPUs (AMD EPYC).", "optB88-vdW single point on a slab, with a search for lower electronic states, 2 runs (56 to 59 atoms): 45 s each on 16 vCPUs (AMD EPYC).", "RPBE single point on a slab, with a search for lower electronic states, 2 runs (56 to 59 atoms): 22 to 65 s each on 16 vCPUs (AMD EPYC, Intel Xeon).", "rev-vdW-DF2 force constants of an adsorbate by finite differences in the DFT code (59 atoms): 619 s on 16 vCPUs (Intel Xeon)."]}